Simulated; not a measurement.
{"film": "amorphous In–Zn oxide (In:Zn = 1:2)", "defect": "one added H", "method": "Plane-wave PAW DFT in VASP 6.6.1, with the potentials In_d, Ga_d_GW, Zn, O and H, at 450 eV, in a periodic amorphous cell of about 72 metal atoms, made self-consistent at the one k-point (¼, ¼, ¼). Each run begins with a rough one in PBEsol, which in a charged cell gives a BRMIX warning, as it starts from neutral atoms. Every run is a single point at a structure that r²SCAN relaxed in our DFT code, in a cell that a learned potential had quenched. A defect's structure is a minimum from a search about one site. It needn't be the lowest there, nor its charge the stable one. The cell has one defect for about 100 O, and a uniform background cancels any charge. Its O are matched to the perfect film's by the least movement, which also names any vacant site, and a distance from the defect is from the nearest of that site and its H. r²SCAN and LAK are meta-GGAs, and HSE06 is a screened hybrid. A shift is a core electron's binding energy, as XPS sees it, less its element's mean in the perfect cell. An initial-state shift has no hole, and is that of the depth of r²SCAN's 1s level, for the metals too. A shift with the hole comes from the cost in total energy of taking an electron from one atom's O 1s, In 3d, Ga 2p or Zn 2p shell and out of the cell, while the valence electrons relax, without spin, and the atoms and the other core electrons are held. That cost less the 1s level's depth is set against its mean over eight O, or two atoms of that metal, drawn at random from the perfect cell, and the difference is added to the initial-state shift. A defect's cell is aligned with the perfect one on the levels of the half of the atoms that lie furthest from the defect. The atoms described are any hydroxyl's O, the nearest metal to any H on metal and, where electrons are trapped, the nearby metal or pair of metals whose spheres gain most s electrons in r²SCAN. Beside an H, those must also match the metals that hold the electrons in our DFT code. If that leaves no O or no metal, the most changed one is added, which is that within 4 Å whose 1s level the defect moves most, up or down. In, Ga and Zn count as bonded to O within 2.65, 2.35 and 2.5 Å, and to H within 2.45, 2.2 and 2.25, and H to O within 1.3.", "film's_making": "The film is modelled by 7 cubic, periodic and stoichiometric cells of 156 atoms, with no surface and no hydrogen of their own. A learned potential cooled each from a melt, at 10 K/ps from 1,900 to 700 K, at no pressure. 1 more of this film's cells was dropped for beginning to crystallise. r²SCAN relaxed the cells to zero pressure, though a cube keeps a shear stress of about 1 GPa, and aged them: it put a vacancy (neutral, and +2) or a proton at each O, or a hydride beside each metal atom, relaxed, undid that and relaxed again, and kept any form that was over 0.04 eV lower with no O–O or metal–metal bond. A wider search can still find lower ones. A sputtered or ALD film isn't made so, and its structure may differ.", "known_errors": "An initial-state shift can have the wrong sign beside a defect: in our first 450 or so defects, r²SCAN's hole added 0.4 to 1.0 eV at a hydroxyl, and took 0.3 to 1.0 eV from a metal with trapped electrons, 0.2 ± 0.1 from a hydride's metal and 0.1 ± 0.2 from an O beside a vacancy. Beside a charged defect that was alone, with no free carriers, the shifts would be roughly 0.2 eV higher for each positive charge and lower for each negative one, which can be 100% of them, and that isn't added. The few drawn atoms leave the zero of the shifts with a hole unsure by about 0.04 eV, or 8% of a shift of 0.5 eV. In five defects' cells, a cutoff of 600 eV or four k-points moved r²SCAN's shifts by at most 0.01 eV, or 2% of their mean size. Between gases, such shifts were within about 5% of those of PySCF with all electrons, though each metal had only two or three gases. No larger cell was tried, and no second code has repeated a film.", "lab_check": "Against hydroxyls' measured O 1s shifts in eight crystalline hydroxides and oxyhydroxides, r²SCAN's were 14% (0.16 eV) off on average, mostly too small, which passes our bar of 25%. LAK's and HSE06's were 12% off. In amorphous InGaZnO₄, ZnGa₂O₄ and ZnAl₂O₄, seven separations of O 1s from a metal's line, less the same in that metal's own oxide, were 92% (0.23 eV) off in r²SCAN, which misses that bar, though the sources themselves scatter by 0.1 to 0.3 eV. The shifts of metal–metal bonds in GaSe and InSe had the right sign and were 33% too small, but are too few for a test. No shift at a vacancy or a hydride was checked.", "series": "XPS shifts: added H atoms in amorphous In–Zn oxide (In:Zn = 1:2)", "cell": {"name": "cell 1, site 154", "atoms_with_no_defect": "In24 Zn48 O84", "side_Å": 12.46, "film's_density_g/cm³": 6.17}, "charge": "+1", "hydrogen_is": "a hydroxyl", "atoms_within_4_Å_of_the_defect_or_described_below,_by_their_numbers_in_this_cell,_xyz_in_Å": "H 156: 0.00 0.00 0.00; O 154: 0.66 0.42 -0.57; O 92: -2.02 1.22 -0.65; Zn 38: -0.34 -2.46 0.34; Zn 66: 2.17 -0.91 -1.03; In 14: -0.49 1.42 -2.10; O 114: 1.54 -2.04 0.39; In 4: 1.93 1.62 0.78; Zn 45: -2.74 -0.33 0.35; O 95: 1.22 0.54 2.49; O 126: -0.59 -1.67 2.23; O 113: -2.04 -2.03 -0.39; Zn 65: -0.99 0.29 2.79; Zn 24: -1.61 2.81 0.54; O 84: 0.44 3.14 0.93; In 15: 1.53 -1.65 2.48; O 115: -1.20 -0.26 -3.24; O 85: 3.48 0.18 -0.10; O 129: -1.55 2.14 2.41; Zn 54: -1.90 -1.88 -2.38; O 100: -3.02 -0.46 2.28; O 99: 1.13 1.22 -3.44; O 139: 2.27 2.89 -1.13; O 72: 2.32 -1.27 -2.89", "atoms": [{"line": "O 1s of atom 154", "is": "a hydroxyl's O", "neighbours_(and_how_many_O_each_metal_has)": "Zn at 2.07 Å (4 O), In at 2.16 Å (5 O), In at 2.20 Å (6 O); H at 0.966 Å", "from_the_defect_Å": 0.97, "in_the_perfect_film": "Zn at 2.02 Å (4 O), Zn at 2.04 Å (4 O), In at 2.09 Å (5 O), In at 2.16 Å (6 O)", "moved_from_there_Å": 0.18, "initial-state_shift_in_r²SCAN_eV": 1.38, "of_which_the_change_from_the_perfect_film_eV": 1.4, "shift_with_the_hole_eV": {"r²SCAN": 2.34, "LAK": 2.52, "HSE06": 2.42}}, {"line": "In 3d of atom 14", "is": "the most changed metal within 4 Å", "neighbours": "O at 2.07, 2.11, 2.12, 2.16 and 2.16 Å; nearest metal Zn at 2.99 Å", "from_the_defect_Å": 2.58, "in_the_perfect_film": "O at 2.09, 2.09, 2.13, 2.13 and 2.18 Å; nearest metal Zn at 2.99 Å", "moved_from_there_Å": 0.16, "initial-state_shift_in_r²SCAN_eV": 0.02, "of_which_the_change_from_the_perfect_film_eV": 0.32, "shift_with_the_hole_eV": {"r²SCAN": 0.05, "LAK": 0.07, "HSE06": 0.07}}], "other_atoms_within_4_Å": {"columns": "the atom (and its neighbours), its distance from the defect in Å, its initial-state shift in r²SCAN, and the change in that from the perfect film, in eV", "rows": ["O 92 (In2Zn2) 2.45 0.10 0.16", "Zn 38 (4 O) 2.51 0.18 0.01", "Zn 66 (4 O) 2.57 0.12 0.17", "O 114 (InZn3) 2.59 0.02 0.20", "In 4 (6 O) 2.64 0.06 0.20", "Zn 45 (4 O) 2.79 0.01 0.04", "O 95 (In2Zn2) 2.83 0.25 0.18", "O 126 (In2Zn2) 2.84 0.23 0.08", "O 113 (Zn4) 2.91 0.53 0.14", "Zn 65 (5 O) 2.98 0.09 0.13", "Zn 24 (5 O) 3.29 0.11 0.11", "O 84 (In3Zn) 3.31 0.07 0.13", "In 15 (6 O) 3.35 -0.02 0.03", "O 115 (InZn3) 3.46 0.21 0.11", "O 85 (InZn3) 3.49 0.17 0.09", "O 129 (InZn3) 3.58 0.11 0.02", "Zn 54 (4 O) 3.58 0.10 0.07", "O 100 (InZn3) 3.81 0.07 0.11", "O 99 (InZn3) 3.82 -0.14 0.14", "O 139 (In3Zn) 3.84 0.01 0.10", "O 72 (InZn3) 3.92 0.59 0.06"]}, "initial-state_shifts_in_r²SCAN_of_the_cell's_83_O_other_than_a_hydroxyl's": {"mean_change_from_the_perfect_film_of_the_13_within_4_Å_eV": 0.12, "greatest_eV": {"here": 0.7, "at_the_same_sites_in_the_perfect_film": 0.64}, "number_over_+0.8_eV": {"here": 0, "at_the_same_sites_in_the_perfect_film": 0}}, "rough_addition_to_the_shifts_beside_the_defect_if_it_were_alone,_with_no_background_or_free_carriers,_as_a_point_charge_in_the_film's_calculated_static_permittivity_eV": 0.19, "mean_seconds_for_one_hole_on_16_vCPUs,_with_the_last_two_starting_from_r²SCAN's_orbitals": {"the start in PBEsol": 190, "r²SCAN": 328, "LAK": 446, "HSE06": 2026}, "run_times": ["r²SCAN ground state, with core levels and field gradients, in VASP, 2 runs (156 to 157 atoms): 585 to 678 s each on 16 vCPUs (AMD EPYC, Intel Xeon).", "single points with a core hole in r²SCAN, then LAK, then HSE06, in VASP, 2 runs (157 atoms): 2,704 to 3,278 s each on 16 vCPUs (AMD EPYC).", "LAK ground state, with core levels and field gradients, in VASP (157 atoms): 522 s on 16 vCPUs (AMD EPYC).", "HSE06 ground state, with core levels and field gradients, in VASP (157 atoms): 1,761 s on 16 vCPUs (Intel Xeon)."]}